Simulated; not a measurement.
{"formula": "LiInTe2", "space_group": "I-42d", "property": "an insulator's quasiparticle gap, as photoemission measures it", "method": {"name": "G₀W₀, starting from the crystal as relaxed in r²SCAN+rVV10", "program": "dft", "settings": {"start": "PBE"}, "as_run": ["G₀W₀ from PBE, by the DFT code, on the structure that r²SCAN+rVV10 relaxed in the DFT code, with the screening's full dependence on frequency and without spin–orbit coupling or phonons."], "by_quantity": ["band gap, least direct gap: G₀W₀ from PBE"], "in_general": "One step of many-body perturbation theory corrects a starting functional's band edges for screened exchange and correlation. Excitons, phonons and spin–orbit coupling, which usually lower absorption edges, are left out. Started from r²SCAN it averaged 0.1 eV above 24 simple solids' measured gaps, and started from HSE06 0.3, scattering by 0.2. From r²SCAN, shallow filled d levels left gaps too narrow, by 1.4 eV in CuCl and 0.5 in ZnO, probably partly because our basis is incomplete. The DFT code calculates the quasiparticle levels. Our own scripts extrapolate them in plane waves and k-points, interpolate the corrections onto the crystal's denser bands, and for heavy atoms may estimate spin–orbit coupling from its effect in r²SCAN.", "caveats": ["One step of GW depends on its start. From PBE it usually leaves gaps too narrow, most with shallow filled d levels, or where it more than doubles PBE's gap."]}, "notes": ["G₀W₀ from PBE, by the DFT code, on the structure that r²SCAN+rVV10 relaxed in the DFT code, with the screening's full dependence on frequency and without spin–orbit coupling or phonons."], "structure": {"cell": {"a": 6.441, "c": 12.598}, "sites": [["Li", "4a", 0, 0, 0], ["In", "4b", 0, 0, 0.5], ["Te", "8d", 0.2422, 0.25, 0.125]], "relaxed_in": "r²SCAN+rVV10", "starting_structure": "a calculated one from the Materials Project"}, "values": {"band_gap_by_G₀W₀_from_PBE_in_eV": 2.49, "least_direct_gap_by_G₀W₀_from_PBE_in_eV": 2.49, "excess_of_the_least_direct_gap_over_the_band_gap_by_G₀W₀_from_PBE_in_eV": 0}, "notes_on_the_results": {"notes": ["Band gap by G₀W₀: 2.49 eV, direct, at Γ.", "In PBE, G₀W₀'s two edge states lie 1.54 eV apart. With bare exact exchange in place of PBE's exchange and correlation they would lie 7.1 eV apart, so screening takes back 4.6 eV. The quasiparticles' weights Z are 0.75 at the top and 0.78 at the bottom.", "Convergence: 32 k-points, with the screening and the empty bands cut off at 100 eV, give an unconverged 2.44 eV. Extrapolating the mesh, from 16 and 32 points, changes that by +0.04 eV. Extrapolating the basis, by runs with harder PAW files and cutoffs of up to 260 eV on a coarser mesh, and by a remainder that is fitted to higher cutoffs in small cells, changes it by +0.01 eV. The numerical error is about ±0.06 eV, mostly from the basis.", "Spin–orbit coupling narrows r²SCAN's gap by 0.25 eV."], "on_the_method": {"caveats": ["The numerical error is about ±0.06 eV, mostly from the basis."], "uncertainty_of_the_calculation": {"band gap": "0.06 eV"}}}, "run_times": {"this_calculation": ["G₀W₀@PBE quasiparticle energies with their ground state, 5 runs (8 atoms): from 39 s (4 k-points, 641 bands, 100 eV screening cutoff) to 6.9 min (32 k-points, 641 bands, 100 eV screening cutoff) on 4 vCPUs (AMD EPYC), summing to 16 min.", "G₀W₀@PBE quasiparticle energies with their ground state (8 atoms, 4 k-points, 2,544 bands, 260 eV screening cutoff): 6.5 min on 16 vCPUs (AMD EPYC).", "r²SCAN+rVV10 single point with band energies (8 atoms, 32 k-points, bands at 5 k-points): 14 s on 4 vCPUs (Intel Xeon Platinum 8259CL).", "r²SCAN single point, 2 runs (8 atoms): 10 s (32 k-points) and 13 s (147 k-points) on 4 vCPUs (Intel Xeon).", "r²SCAN single point with band energies, 2 runs (8 atoms, 32 k-points): 7 s (bands at 3 k-points) and 23 s (bands at 39 k-points) on 4 vCPUs (Intel Xeon).", "r²SCAN+SOC single point with band energies (8 atoms, 32 k-points, with a search for the band edges over many further k-points): 27 s on 4 vCPUs (AMD EPYC 9R45).", "Together these used 2.9 vCPU-hours."]}}